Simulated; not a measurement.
{"formula": "SrTiO3", "space_group": "Imma", "property": "effective masses", "method": {"name": "r²SCAN without spin–orbit coupling or phonons, as the bare bands' conductivity masses, averaged over each edge's carriers at 300 K", "program": "The DFT code and BoltzTraP2 26.3.1", "known_error": "In our tests against HSE06 with spin–orbit coupling, r²SCAN's mean masses were 8% off for the electrons of 12 semiconductors and 13% off for the holes of nine, which were mostly too light."}, "notes": ["A carrier's mass is the harmonic mean over directions.", "The distance to the next band is the least at one k-point, among the states within 0.1 eV of the edge.", "The remaining notes are on the crystal's structure and ground state.", "The gap in r²SCAN is typically 20 to 30% too narrow, by our tests."], "structure": {"cell": {"a": 5.522, "b": 7.805, "c": 5.53}, "sites": [["Sr", "4e", 0, 0.25, 0.5003], ["Ti", "4a", 0, 0, 0], ["O", "4e", 0, 0.25, 0.0228], ["O", "8g", 0.25, 0.5115, 0.25]], "relaxed_in": "r²SCAN", "starting_structure": "a calculated one from the Open Quantum Materials Database"}, "values": {"electron_mass_mₑ": 0.71, "electron_masses_by_direction_mₑ": {"along a": 0.69, "along c": 0.69, "along b": 0.76}, "electron_density_of_states_mass_mₑ": 2.3, "effective_density_of_conduction_states_at_300_K_per_cm3": 8.6e+19, "conduction_bottom_at": "Γ", "distance_to_the_next_conduction_band_eV": 0.0, "hole_mass_mₑ": 1.9, "hole_masses_by_direction_mₑ": {"along a": 1.6, "along c": 1.7, "along b": 2.8}, "hole_density_of_states_mass_mₑ": 4.8, "effective_density_of_valence_states_at_300_K_per_cm3": 2.6e+20, "valence_top_at": "Γ", "distance_to_the_next_valence_band_eV": 0.0}, "measured": ["Measured on SrTiO3 (phase not stated): electron mass 4.9 m_e (5.3e+20 carriers per cm³, 4.2 K, density-of-states, all ellipsoids, n-type hydrogen-reduced, magnetic susceptibility).", "Measured on SrTiO3 (Pm-3m): electron mass 1.5 mₑ (a cyclotron mass, at a low temperature, by quantum oscillations, on electron-doped single crystals).", "Measured on SrTiO3 (phase not stated): electron mass 5.1 m_e (7.5e+19 carriers per cm³, 4.2 K, density-of-states, all ellipsoids, n-type hydrogen-reduced, magnetic susceptibility).", "Measured on SrTiO3 (Pm-3m): electron mass 1.8 mₑ (roughly, a density-of-states mass, at light doping, below 9 K, from the electronic specific heat, on Nb-doped single crystals).", "Measured on SrTiO3 (Pm-3m): electron mass 1.3 m_e (density-of-states, degenerate n-type, Schottky barrier tunnelling)."], "ground_state": {"method": "r²SCAN", "program": "dft", "energy_above_hull_meV_per_atom": 0, "magnetic_order": "none"}, "notes_on_the_results": {"notes": ["Two bands meet at the conduction bottom.", "The remaining notes are on the crystal's structure and ground state.", "The crystal's relaxation began in space group Pnma with 20 atoms in the primitive cell, and ended within 0.03 Å of the higher symmetry of space group Imma."]}, "run_times": {"this_property": ["r²SCAN single point with band energies, 2 runs (10 atoms, 4×4×4 k-mesh): 8 s (bands at 77 k-points) and 8 s (bands at 155 k-points) on 4 vCPUs (AMD EPYC).", "r²SCAN single point with band energies, 4 runs (10 atoms, 4×4×4 k-mesh): from 7 s (bands at 262 k-points) to 8 s (bands at 320 k-points) on 16 vCPUs (AMD EPYC), summing to 30 s.", "BoltzTraP2, band interpolation and Boltzmann transport (10 atoms, 9 bands, 749 irreducible k-points): 42 s on 4 vCPUs (Intel Xeon).", "Together these used 12 vCPU-minutes."]}}